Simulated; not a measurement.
{"formula": "LaPdIn4", "space_group": "Cmcm", "property": "pair of antisites", "of": {"defect": "In and Pd on each other's sites", "charge": 0}, "method": {"name": "r²SCAN supercell, relaxed in a fixed cell", "program": "dft", "known_error": "It wasn't checked against measurement; in our tests larger cells changed it by up to 0.52 eV, and may change it by more where the two atoms aren't neighbours or leave their sites."}, "notes": ["Two nearby atoms of unlike elements, from among In, La and Pd, were exchanged in a supercell of 48 atoms that repeats every 11.0 Å, and all atoms were relaxed in the fixed cell.", "An element's sites are numbered in the order in which the structure lists them."], "values": {"energy_to_exchange_two_nearby_atoms_eV": 1.18}, "structure": {"cell": {"a": 4.593, "b": 17.072, "c": 7.385}, "sites": [["La", "4c", 0, 0.3809, 0.25], ["Pd", "4c", 0, 0.725, 0.25], ["In", "4a", 0, 0, 0], ["In", "4c", 0, 0.5699, 0.25], ["In", "8f", 0, 0.1844, 0.05]], "relaxed_in": "r²SCAN", "starting_structure": "a calculated one from the Open Quantum Materials Database"}, "ground_state": {"method": "r²SCAN", "program": "dft", "energy_above_hull_meV_per_atom": 0, "magnetic_order": "none"}, "notes_on_the_results": {"notes": ["The cheapest pair that stays exchanged is In2–Pd (2.65 Å), whose exchange takes 1.18 eV.", "The mean distance to the atoms that were nearest to each site goes from 2.65 to 2.74 Å with Pd on In2's site (1 In) and from 2.76 to 2.89 Å with In on Pd's site (1 Pd and 6 In, which end at 2.74 to 2.92 Å). The only distance that shortens by 0.4 Å or more, to under 3.6 Å, is In–In, from 3.69 to 3.29 Å.", "A learned potential (PET-OMat) gave DFT its first guesses, and found no other low minimum by pushing the atoms around this pair, leaving aside any in which it goes back. Also relaxed: In3–Pd (2.70 Å), 0.10 eV higher; In1–Pd (5.04 Å), 0.34 eV higher; In1–Pd (4.84 Å), 0.35 eV higher; In3–Pd (2.82 Å), 0.40 eV higher; In2–La (3.23 Å), 0.84 eV higher; La–Pd (4.11 Å), 1.62 eV higher. Part of that comparison is only on the relaxation's coarser k-points. La–Pd (3.52 Å) doesn't count, since on relaxing one of the two atoms goes back to its own site. Further pairs were relaxed only with that potential, which puts In1–La (3.58 Å), In3–La (3.38 Å) and In3–La (3.67 Å) higher, though it can misrank them."]}, "run_times": {"this_property": ["The learned potential PET-OMat, relaxations of a supercell with an antisite pair, 2 runs (48 atoms): 29 s (10 defect positions) and 55 s (1 defect position) on 16 vCPUs (AMD EPYC).", "r²SCAN relaxation in a fixed cell, 10 runs (48 atoms, 18 k-points): from 49 s (4 steps) to 6.8 min (30 steps) on 16 vCPUs, summing to 20 min.", "r²SCAN single point, 20 runs: from 48 s (48 atoms, 18 k-points, spin-polarised) to 5.1 min (48 atoms, 140 k-points) on 16 vCPUs, summing to 35 min.", "r²SCAN single point (12 atoms, 72 k-points): 17 s on 4 vCPUs (AMD EPYC).", "Together these used 15 vCPU-hours.", "Its runs, timed or not, include those on the perfect crystal."]}}